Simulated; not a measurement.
{"fragment": "O2", "formula": "O2", "face": "CoAl(110)", "about": "Part of a network of reactions for the thermal atomic layer deposition of CoAl on itself. The slab was cut from the crystal at rev-vdW-DF2's lattice (a = 2.839 Å), and is 6.2 Å thick, with its lowest 50% of atoms held and Al and Co outermost. It's the face that NiAl and RhAl have lowest in rev-vdW-DF2, and its surface energy is 5% above that of CoAl's own lowest, (210), at the middle of the film's range of chemical potentials. In rev-vdW-DF2's tests of this slab with Cl, CO and an adatom, a finer k-mesh than the energies' moved an energy of adsorption by up to 0.02 eV (0.8%), a wider cell (where the site was the same) by 0.006 eV (0.3%), and more held layers by 0.04 eV (1.9%), where the percentages are of those energies' mean size. The clean slab has no moment in rev-vdW-DF2, but r²SCAN+rVV10 has a magnetic state that is 41 meV an atom lower, which isn't used.", "method": "Plane-wave PAW DFT. rev-vdW-DF2 made the structures and vibrations, from starts that learned potentials proposed, and r²SCAN+rVV10, optB88-vdW and RPBE are single points on those structures. optB88-vdW is close kin to rev-vdW-DF2, so their agreement shows little, and RPBE has no dispersion, so it binds large fragments too weakly. A star marks what is adsorbed. Each fragment is alone in its cell on a clean face, where a film that grows is crowded and rough. Energies are electronic, with no zero-point energy unless they say so. The slab is Al32Co32, with its lowest 32 atoms held, in a cell of 0.91 nm² by 25 Å, with a dipole correction. Its k-mesh is 2×2 shifted for structures and 3×3 shifted for energies, which are extrapolated from a Gaussian smearing of 0.2 eV. Each energy had a search for lower electronic states. rev-vdW-DF2's also tested for a magnet, and the other methods have spin only where it found one. Free molecules and solids were relaxed in rev-vdW-DF2 too, in cells and meshes of their own, and each method has one cutoff for them and the slab. Atoms count as bonded within 1.22 times the sum of their covalent radii plus 0.1 Å, and hollows of different stacking aren't told apart. Wavenumbers are with the slab held still, so by the reduced mass the stretch of a bond to one of its atoms is too low, by up to about half where that atom is much the lighter.", "search": "The learned potential PET-MAD relaxed 40 starts, which were made by bringing the free molecule down onto the face, and as that could put its centre on the slab, 24 more that were docked. It then tried 16 changes to the lowest. Another learned potential relaxed 48 more starts. DFT relaxed 2 of the proposed structures.", "known_errors": ["Against 9 binding energies of H, O and small molecules on Ru, Rh and Ir, derived from measurements, the mean absolute error was 0.33 eV (29% of the mean size) in rev-vdW-DF2, 0.49 (43%) in r²SCAN+rVV10, 0.33 (29%) in optB88-vdW and 0.29 (25%) in RPBE. In rev-vdW-DF2, all of them were too strong. RPBE's error is mostly that of NH₃ and two alkanes, which it binds too weakly or not at all. In rev-vdW-DF2, 7 differences between them of over 0.2 eV (0.61 on average) were 25% off, and 100% had the right sign. So rev-vdW-DF2 missed our pass mark (0.2 eV and 25%, with differences under 50% off and 85% right in sign). Trends between faces are barely tested. No measured case had a halogen, a precursor or a large ligand, or was on Mo or a compound.", "A random 75 early fragments were searched again, about three times as hard and from another seed. In rev-vdW-DF2 that found a state over 0.1 eV lower (3% of a mean formation energy) in 6 of them, by at most 0.8 eV. The larger ones among them had had about 50 to 65 starts on PET-MAD, where later ones have 112."], "first_starts_that_became_something_else_on_PET-MAD": {"2 O*": 39}, "adsorption_energy_eV": {"reaction": "O2(g) → O2*", "unpaired_electrons_in_the_gas": 2, "rev-vdW-DF2": -2.24, "r²SCAN+rVV10": -2.16, "optB88-vdW": -2.33, "RPBE": -1.41, "range": "0.92 eV, 45% of their mean size (0.17 eV without RPBE)", "signs": "agree"}, "formation_energy_eV": {"reaction": "2 H2O(g) → O2* + 2 H2(g)", "rev-vdW-DF2": 2.62, "r²SCAN+rVV10": 2.81, "optB88-vdW": 2.44, "RPBE": 3.31, "range": "0.87 eV, 31% of their mean size (0.37 eV without RPBE)", "signs": "agree"}, "desorption": {"about": "Whole, by detailed balance with an ideal gas, assuming that every collision sticks with no barrier, on 15 sites a nm². It may react sooner. The adsorbate's atoms vibrate harmonically on a rigid slab, with imaginary modes and those under 50 cm⁻¹ raised to that, which understates the entropy of what is loosely bound.", "°C": [200, 300, 400], "rev-vdW-DF2_zero_point_change_on_adsorbing_eV": 0.03, "free_energy_of_adsorption_at_10_Pa_eV": {"rev-vdW-DF2": [-1.04, -0.79, -0.55], "r²SCAN+rVV10": [-0.96, -0.71, -0.47], "optB88-vdW": [-1.13, -0.88, -0.64], "RPBE": [-0.22, 0.03, 0.27]}, "log10_rate_constant_per_s": {"rev-vdW-DF2": [-6.9, -2.9, 0.0], "r²SCAN+rVV10": [-6.1, -2.2, 0.5], "optB88-vdW": [-7.9, -3.6, -0.7], "RPBE": [1.9, 4.4, 6.1], "range": [9.8, 8.0, 6.8], "range_without_RPBE": [1.8, 1.4, 1.2]}}, "in_rev-vdW-DF2": {"bonded": "O to 1 Al; O to 1 Al and 2 Co", "bonds_to_the_slab_Å": {"O1–Al(s)": [1.79], "O2–Co(s)": [1.9, 1.91], "O2–Al(s)": [2.27]}, "own_bonds_Å": {"O1–O2": 1.54}, "bader_charge_e": -1.37, "bader_charges_e": {"O1": -0.74, "O2": -0.62}, "work_function_eV": {"clean": 5.0, "with_it": 5.47}, "d_band_centre_of_the_bonded_atoms_when_clean_eV": -0.72, "largest_move_of_a_slab_atom_Å": 0.28, "wavenumbers_cm-1": "122 149 365 389 458 578", "structure_Å": "O1 0.00 0.00 1.83; O2 -1.16 0.82 1.24; Al(s) 0.45 -0.32 0.12; Co(s) -0.71 2.07 -0.13; Co(s) -2.19 -0.02 -0.13"}, "doubts": ["Some of these results are doubtful; see the notes after them."], "notes_on_the_results": {"doubts": ["In DFT 1 of its 2 starts didn't stay whole, and the lowest of those became 2 O*, so this minimum may be a high and short-lived one, whose energy is no guide to how strongly the face binds it."]}, "run_times": ["a search for a fragment's poses with the learned potential PET-MAD (66 atoms): 477 s on 16 vCPUs (AMD EPYC).", "relaxations with a learned potential, and not DFT (66 atoms): 9 s on one shared H100.", "rev-vdW-DF2 relaxation of a slab, 3 runs (64 to 66 atoms): 17 to 995 s each on 16 vCPUs (AMD EPYC).", "rev-vdW-DF2 single point on a slab, with a search for lower electronic states, 3 runs (64 to 66 atoms): 11 to 426 s each on 16 vCPUs (AMD EPYC).", "r²SCAN+rVV10 single point on a slab, with a search for lower electronic states, 2 runs (64 to 66 atoms): 66 to 309 s each on 16 vCPUs (AMD EPYC).", "optB88-vdW single point on a slab, with a search for lower electronic states, 2 runs (64 to 66 atoms): 23 to 45 s each on 16 vCPUs (AMD EPYC).", "RPBE single point on a slab, with a search for lower electronic states, 2 runs (64 to 66 atoms): 18 to 36 s each on 16 vCPUs (AMD EPYC).", "rev-vdW-DF2 force constants of an adsorbate by finite differences in the DFT code (66 atoms): 216 s on 16 vCPUs (AMD EPYC)."]}